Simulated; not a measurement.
{"formula": "V5Ru6Zn", "space_group": "Immm", "property": "Bader charges", "method": {"name": "r²SCAN, with Bader's analysis of the density", "program": "our DFT code", "known_error": "In our tests on over 100 crystals, our DFT code's and VASP's mean charges of an element differed by 0.01 e in the median, and by about 0.3 e at most, in perchlorates, where our DFT code's match a calculation with all the electrons."}, "notes": ["A Bader charge is not an oxidation state: in a salt it's usually smaller, and in an alloy it also counts how the atoms share the space.", "Our own script averages the atoms' charges, and gives any maximum of the density on a bond between two like atoms of a non-metal or metalloid to those atoms.", "Electrons between the atoms, as in an electride, count as an atom's unless the density has a maximum there.", "The remaining notes are on the crystal's structure and ground state.", "r²SCAN can give a metal moments that are too large, or that the real one lacks, and can choose the wrong order."], "values": {"mean_charges_e": {"V": 1.14, "Ru": -0.99, "Zn": 0.23}, "mean_basin_volumes_Å3": {"V": 9.2, "Ru": 17.2, "Zn": 10.7}}, "structure": {"cell": {"a": 4.231, "b": 5.969, "c": 12.661}, "sites": [["V", "2a", 0, 0, 0], ["V", "4i", 0, 0, 0.3361], ["V", "4j", 0.5, 0, 0.166], ["Ru", "4h", 0, 0.2532, 0.5], ["Ru", "8l", 0, 0.2488, 0.169], ["Zn", "2d", 0.5, 0, 0.5]], "relaxed_in": "r²SCAN", "starting_structure": "a calculated one from the Alexandria database"}, "ground_state": {"method": "r²SCAN", "program": "our DFT code", "energy_above_hull_meV_per_atom": 17, "magnetic_order": "ferromagnetic"}, "run_times": {"this_property": ["Our DFT code, r²SCAN single point with Bader charges (12 atoms, 576 k-points, spin-polarised): 46 s on 16 vCPUs (AMD EPYC)."]}}